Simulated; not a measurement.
{"formula": "Rb3GdBr6", "space_group": "C2", "property": "electric field gradients and quadrupole couplings", "method": {"name": "r²SCAN+rVV10", "program": "dft", "known_error": "In our tests on 74 crystals, none a known magnet or with a U, 83 quadrupole couplings lay typically 10% from the measured ones, but small ones can be far off, and in four salts with nearly degenerate d orbitals Fe's Mössbauer splittings were mostly 1.6 to 3 times too large."}, "notes": ["The gradients are for atoms at rest. Vzz is the tensor's principal value of largest size. A coupling is the size of eQVzz/h, for the isotope's tabulated quadrupole moment Q (Stone, IAEA, INDC(NDS)-0833, 2021). A site's number counts its element's sites in the structure's order.", "Spin–orbit coupling is left out, which can move the gradients at and beside Gd. In our tests it moved some heavy elements' by next to nothing, and Bi's in Bi₂Se₃ by over half.", "The gradient at Gd is less sure than the known error says: in our tests on three metals, Gd's was 0.4 to 1.6 times the measured one.", "The gradients are those of the magnetic state, whose order, uneven filling of the orbitals or slight distortion can give a site a gradient or an asymmetry that the structure's symmetry forbids. Where it makes a site's atoms differ, the largest is given. An NQR line leaves out the hyperfine field of that order, which would split it.", "The remaining notes are on the crystal's structure and ground state.", "The gap of a halide in r²SCAN+rVV10 is typically 25 to 35% too narrow, by our tests.", "r²SCAN+rVV10 can choose the wrong magnetic order, or give one to a crystal that really has none."], "caution": "The crystal's structure or ground state is in some doubt; see the notes after the results.", "structure": {"cell": {"a": 8.381, "b": 13.874, "c": 7.948, "beta": 110.99}, "sites": [["Rb", "2a", 0, 0, 0], ["Rb", "2a", 0, 0.3196, 0], ["Rb", "2b", 0, 0.8457, 0.5], ["Gd", "2a", 0, 0.6556, 0], ["Br", "4c", 0.1944, 0.6588, 0.7731], ["Br", "4c", 0.2142, 0.8013, 0.2166], ["Br", "4c", 0.2212, 0.5128, 0.2204]], "relaxed_in": "r²SCAN+rVV10", "starting_structure": "a calculated one, made by putting other elements into a structure from the Materials Project or the Crystallography Open Database and relaxing it with the learned potential PET-OMat"}, "values": {"sites": {"Rb1": {"Vzz_1e21_V_per_m2": 2.42, "asymmetry": 0.77, "isotope": "87Rb", "quadrupole_coupling_size_MHz": 7.81, "highest_NQR_line_MHz": 4.27}, "Rb2": {"Vzz_1e21_V_per_m2": 2.15, "asymmetry": 0.24, "isotope": "87Rb", "quadrupole_coupling_size_MHz": 6.95, "highest_NQR_line_MHz": 3.51}, "Rb3": {"Vzz_1e21_V_per_m2": 1.33, "asymmetry": 0.02, "isotope": "87Rb", "quadrupole_coupling_size_MHz": 4.28, "highest_NQR_line_MHz": 2.14}, "Gd": {"Vzz_1e21_V_per_m2": -1.52, "asymmetry": 0.25, "isotope": "155Gd", "quadrupole_coupling_size_MHz": 46.8, "highest_NQR_line_MHz": 23.7}, "Br1": {"Vzz_1e21_V_per_m2": 6.49, "asymmetry": 0.48, "Vzz_axis": "towards a neighbouring Gd", "isotope": "79Br", "quadrupole_coupling_size_MHz": 48.4, "highest_NQR_line_MHz": 25.1}, "Br2": {"Vzz_1e21_V_per_m2": 6.65, "asymmetry": 0.5, "Vzz_axis": "towards a neighbouring Gd", "isotope": "79Br", "quadrupole_coupling_size_MHz": 49.6, "highest_NQR_line_MHz": 25.8}, "Br3": {"Vzz_1e21_V_per_m2": 9.32, "asymmetry": 0.1, "Vzz_axis": "towards a neighbouring Gd", "isotope": "79Br", "quadrupole_coupling_size_MHz": 69.5, "highest_NQR_line_MHz": 34.8}}}, "ground_state": {"method": "r²SCAN+rVV10", "program": "dft", "energy_above_hull_meV_per_atom": 70, "magnetic_order": "ferromagnetic", "kind_of_order_is_decided_in_this_method": false}, "notes_on_the_results": {"notes": ["By Löwdin's projections, Br1's p orbital along the axis of Vzz holds 1.81 electrons, and the two across it 1.89 each on average; Br2's p orbital along the axis of Vzz holds 1.81 electrons, and the two across it 1.90 each on average; Br3's p orbital along the axis of Vzz holds 1.80 electrons, and the two across it 1.90 each on average. These counts move charge from anions to cations, so they compare only between sites with like neighbours, and to about 0.03 electron. In our tests an imbalance of under 0.2 electron followed the gradient poorly.", "The remaining notes are on the crystal's structure and ground state.", "The magnetic order is undecided, since the lowest states are too close to rank with confidence. The spins lie 7.9 Å or more apart and hardly couple, so they would be paramagnetic at all but the lowest temperatures."]}, "run_times": {"this_property": ["r²SCAN+rVV10 single point with electric field gradients (10 atoms, 96 k-points, spin-polarised): 57 s on 16 vCPUs (Intel Xeon).", "r²SCAN+rVV10 single point (10 atoms, 96 k-points, spin-polarised): 75 s on 16 vCPUs (Intel Xeon).", "Together these used 35 vCPU-minutes."]}}